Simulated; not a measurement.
{"series": "Loss of X from Al(OiPr)2X as a radical, in the gas", "what_changes": "the ligand X", "about": "These values are gathered from the members' own records, and the series may have further members that aren't given here. A pair of members is compared in the methods that have both. The methods disagree on it if two put it in opposite orders, each by more than any stated margin, and it's otherwise too close to tell if one is within that margin. Signs are counted likewise. A percentage is null where the mean size is within the margin. Agreement between methods doesn't show that they're right.", "quantities": [{"quantity": "the reaction's enthalpy at 298 K, in kJ/mol", "methods_and_checks": ["Single points, in Gaussian bases, on PBE0-D3(BJ) structures, with shared vibrational and spin–orbit terms. CCSD(T) is in a triple-zeta basis, with MP2's correction to quadruple zeta. A member may never have been made. The check that follows covers only the members that are marked as within it. On 36 measured main-group bond enthalpies (nearly all to H, halogens or alkyls, and none of them to Ga or In), ωB97M-V is off by a mean of 10 kJ/mol (3.1%), and passes the marks that were set beforehand."], "members": [{"member": "AlCl(OiPr)2 (X = Cl)", "ωB97M-V": 510.6, "PBE0-D3(BJ)": 487.0, "r²SCAN-D4": 491.0, "ωB97M(2)": 495.7, "CCSD(T)": 495.8}, {"member": "Al(NMe2)(OiPr)2 (X = NMe2, dimethylamido)", "ωB97M-V": 396.7, "PBE0-D3(BJ)": 365.6, "r²SCAN-D4": 356.1, "ωB97M(2)": 388.8, "CCSD(T)": 391.9}, {"member": "Al(OiPr)3 (X = OiPr, isopropoxo)", "ωB97M-V": 494.5, "PBE0-D3(BJ)": 459.5, "r²SCAN-D4": 458.1, "ωB97M(2)": 485.6, "CCSD(T)": 493.3}], "agreement": {"margin": 4.0, "all methods": {"on_each_member's_sign": {"agree": 3, "disagree": 0}, "on_each_pair's_order": {"agree": 2, "disagree": 0, "too_close_to_tell": 1}}, "PBE0-D3(BJ) against ωB97M-V": {"on_each_member's_sign": {"agree": 3, "disagree": 0}, "on_each_pair's_order": {"agree": 3, "disagree": 0}, "mean_difference": -29.9, "mean_absolute_difference_as_percent_of_the_mean_size": 6.4, "mean_absolute_difference_in_changes_between_members_as_percent_of_their_mean_size": 10.0}, "r²SCAN-D4 against ωB97M-V": {"on_each_member's_sign": {"agree": 3, "disagree": 0}, "on_each_pair's_order": {"agree": 3, "disagree": 0}, "mean_difference": -32.2, "mean_absolute_difference_as_percent_of_the_mean_size": 6.9, "mean_absolute_difference_in_changes_between_members_as_percent_of_their_mean_size": 18.4}, "ωB97M(2) against ωB97M-V": {"on_each_member's_sign": {"agree": 3, "disagree": 0}, "on_each_pair's_order": {"agree": 3, "disagree": 0}, "mean_difference": -10.6, "mean_absolute_difference_as_percent_of_the_mean_size": 2.3, "mean_absolute_difference_in_changes_between_members_as_percent_of_their_mean_size": 6.1}, "CCSD(T) against ωB97M-V": {"on_each_member's_sign": {"agree": 3, "disagree": 0}, "on_each_pair's_order": {"agree": 2, "disagree": 0, "too_close_to_tell": 1}, "mean_difference": -6.93, "mean_absolute_difference_as_percent_of_the_mean_size": 1.5, "mean_absolute_difference_in_changes_between_members_as_percent_of_their_mean_size": 11.9}}}, {"quantity": "the length of the bond that breaks, in Å", "methods_and_checks": ["Relaxed in PBE0-D3(BJ), in the DFT code. On 33 measured gas-phase bond lengths, PBE0-D3(BJ) is off by a mean of 0.009 Å (0.5%), and passes the marks that were set beforehand."], "members": [{"member": "AlCl(OiPr)2 (X = Cl)", "PBE0-D3(BJ)": 2.088}, {"member": "Al(NMe2)(OiPr)2 (X = NMe2, dimethylamido)", "PBE0-D3(BJ)": 1.765}, {"member": "Al(OiPr)3 (X = OiPr, isopropoxo)", "PBE0-D3(BJ)": 1.684}]}]}